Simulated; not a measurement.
{"series": "F between the atoms in different crystals, at a charge of −1, as a scatterer of heat", "what_changes": "the host, in order of its own conductivity", "about": "These values are gathered from the members' own records, and the series may have further members that aren't given here. A pair of members is compared in the methods that have both. The methods disagree on it if two put it in opposite orders, each by more than any stated margin, and it's otherwise too close to tell if one is within that margin. Signs are counted likewise. A percentage is null where the mean size is within the margin. Agreement between methods doesn't show that they're right.", "quantities": [{"quantity": "the thermal resistivity that 1e20 defects per cm³ add at 300 K, in m K/kW", "methods_and_checks": ["Each value is from VASP's force constants in that method, our T-matrix for one defect, and phono3py's Boltzmann equation, with our own sum over the three lowest branches. HSE06 and PBEsol take part of their force constants from r²SCAN, so the three aren't independent. Scattering by free carriers is left out, and for dopants that give them the measured added resistivity is typically four times r²SCAN's. For other impurities r²SCAN's is typically off by a factor of 1.6, either way. Both missed our pass mark of 1.5. Defects nearly always lower the conductivity, so the tally of signs says little here."], "members": [{"member": "In2O3", "r²SCAN": 5.3, "HSE06": 5.11, "PBEsol": 5.26}, {"member": "monoclinic HfO2", "r²SCAN": 19.0, "HSE06": 17.3, "PBEsol": 17.5}, {"member": "α-Ga2O3", "r²SCAN": 4.6, "HSE06": 4.92, "PBEsol": 4.75}, {"member": "β-Ga2O3", "r²SCAN": 7.97, "HSE06": 7.88, "PBEsol": 8.63}, {"member": "ordered InGaZnO4", "r²SCAN": 7.23, "HSE06": 7.5, "PBEsol": 7.09}, {"member": "InAs", "r²SCAN": 16.5, "HSE06": 16.7, "PBEsol": 17.3}, {"member": "Al2O3", "r²SCAN": 5.1, "HSE06": 5.18, "PBEsol": 5.28}, {"member": "GaAs", "r²SCAN": 17.0, "HSE06": 16.0, "PBEsol": 17.3}, {"member": "ZnO", "r²SCAN": 7.16, "HSE06": 5.66, "PBEsol": 6.84}, {"member": "MgO", "r²SCAN": 12.7, "HSE06": 13.2, "PBEsol": 12.7}, {"member": "Ge", "r²SCAN": 4.07, "HSE06": 3.7, "PBEsol": 4.65}, {"member": "InP", "r²SCAN": 12.5, "HSE06": 11.3, "PBEsol": 13.1}, {"member": "AlAs", "r²SCAN": 12.2, "HSE06": 12.5, "PBEsol": 14.6}, {"member": "GaP", "r²SCAN": 11.6, "HSE06": 11.0, "PBEsol": 10.3}, {"member": "AlP", "note": "It's rough in r²SCAN and HSE06, for a reason that its own record gives.", "r²SCAN": 11.8, "HSE06": 12.9}, {"member": "ordered SiGe", "r²SCAN": 3.56, "HSE06": 3.44, "PBEsol": 4.43}, {"member": "Si", "r²SCAN": 3.8, "HSE06": 3.54, "PBEsol": 3.96}, {"member": "GaN", "r²SCAN": 2.05, "HSE06": 1.88, "PBEsol": 2.09}, {"member": "BeO", "r²SCAN": 4.55, "HSE06": 4.24, "PBEsol": 4.13}, {"member": "4H-SiC", "r²SCAN": 1.13, "HSE06": 1.1, "PBEsol": 1.15}, {"member": "3C-SiC", "r²SCAN": 1.37, "HSE06": 1.34, "PBEsol": 1.46}, {"member": "cubic BN", "r²SCAN": 1.9, "HSE06": 1.68, "PBEsol": 1.76}, {"member": "BAs", "r²SCAN": 2.93, "HSE06": 2.74, "PBEsol": 3.05}, {"member": "diamond", "note": "It's rough in every method, for a reason that its own record gives.", "r²SCAN": 0.675, "HSE06": 0.583, "PBEsol": 0.726}], "agreement": {"all methods": {"on_each_member's_sign": {"agree": 24, "disagree": 0}, "on_each_pair's_order": {"agree": 266, "disagree": 10}}, "HSE06 against r²SCAN": {"on_each_member's_sign": {"agree": 24, "disagree": 0}, "on_each_pair's_order": {"agree": 271, "disagree": 5}, "mean_difference": -0.221, "mean_absolute_difference_as_percent_of_the_mean_size": 6.1, "mean_absolute_difference_in_changes_between_members_as_percent_of_their_mean_size": 10.9}, "PBEsol against r²SCAN": {"on_each_member's_sign": {"agree": 23, "disagree": 0}, "on_each_pair's_order": {"agree": 245, "disagree": 7, "too_close_to_tell": 1}, "mean_difference": 0.137, "mean_absolute_difference_as_percent_of_the_mean_size": 6.6, "mean_absolute_difference_in_changes_between_members_as_percent_of_their_mean_size": 12.3}}}, {"quantity": "the fall in the conductivity, as a mean over directions, at 300 K with 1e20 defects per cm³, in per cent", "methods_and_checks": ["Each value is from VASP's force constants in that method, our T-matrix for one defect, and phono3py's Boltzmann equation, with our own sum over the three lowest branches. HSE06 and PBEsol take part of their force constants from r²SCAN, so the three aren't independent. Scattering by free carriers is left out, and for dopants that give them the measured added resistivity is typically four times r²SCAN's. For other impurities r²SCAN's is typically off by a factor of 1.6, either way. Both missed our pass mark of 1.5. Defects nearly always lower the conductivity, so the tally of signs says little here."], "members": [{"member": "In2O3", "r²SCAN": 6.4, "HSE06": 5.9, "PBEsol": 6.0}, {"member": "monoclinic HfO2", "r²SCAN": 19.9, "HSE06": 18.4, "PBEsol": 18.8}, {"member": "α-Ga2O3", "r²SCAN": 6.9, "HSE06": 6.7, "PBEsol": 6.7}, {"member": "β-Ga2O3", "r²SCAN": 13.2, "HSE06": 11.5, "PBEsol": 12.9}, {"member": "ordered InGaZnO4", "r²SCAN": 15.1, "HSE06": 16.1, "PBEsol": 14.2}, {"member": "InAs", "r²SCAN": 29.4, "HSE06": 32.2, "PBEsol": 27.2}, {"member": "Al2O3", "r²SCAN": 16.5, "HSE06": 16.0, "PBEsol": 15.9}, {"member": "GaAs", "r²SCAN": 42.3, "HSE06": 43.0, "PBEsol": 38.9}, {"member": "ZnO", "r²SCAN": 24.6, "HSE06": 22.6, "PBEsol": 23.1}, {"member": "MgO", "r²SCAN": 38.9, "HSE06": 40.4, "PBEsol": 39.1}, {"member": "Ge", "r²SCAN": 19.1, "HSE06": 19.1, "PBEsol": 18.4}, {"member": "InP", "r²SCAN": 44.2, "HSE06": 44.3, "PBEsol": 40.8}, {"member": "AlAs", "r²SCAN": 54.9, "HSE06": 55.5, "PBEsol": 50.7}, {"member": "GaP", "r²SCAN": 54.3, "HSE06": 55.4, "PBEsol": 50.2}, {"member": "AlP", "note": "It's rough in r²SCAN and HSE06, for a reason that its own record gives.", "r²SCAN": 56.0, "HSE06": 57.9}, {"member": "ordered SiGe", "r²SCAN": 31.3, "HSE06": 31.5, "PBEsol": 32.2}, {"member": "Si", "r²SCAN": 37.6, "HSE06": 37.2, "PBEsol": 33.5}, {"member": "GaN", "r²SCAN": 32.7, "HSE06": 30.6, "PBEsol": 31.6}, {"member": "BeO", "r²SCAN": 61.3, "HSE06": 61.5, "PBEsol": 60.2}, {"member": "4H-SiC", "r²SCAN": 31.7, "HSE06": 33.2, "PBEsol": 32.3}, {"member": "3C-SiC", "r²SCAN": 39.5, "HSE06": 40.8, "PBEsol": 40.3}, {"member": "cubic BN", "r²SCAN": 59.9, "HSE06": 59.6, "PBEsol": 59.8}, {"member": "BAs", "r²SCAN": 80.9, "HSE06": 81.6, "PBEsol": 79.2}, {"member": "diamond", "note": "It's rough in every method, for a reason that its own record gives.", "r²SCAN": 60.3, "HSE06": 59.4, "PBEsol": 61.7}], "agreement": {"margin": 1.0, "all methods": {"on_each_member's_sign": {"agree": 24, "disagree": 0}, "on_each_pair's_order": {"agree": 259, "disagree": 3, "too_close_to_tell": 14}}, "HSE06 against r²SCAN": {"on_each_member's_sign": {"agree": 24, "disagree": 0}, "on_each_pair's_order": {"agree": 263, "disagree": 1, "too_close_to_tell": 12}, "mean_difference": 0.146, "mean_absolute_difference_as_percent_of_the_mean_size": 2.7, "mean_absolute_difference_in_changes_between_members_as_percent_of_their_mean_size": 6.3}, "PBEsol against r²SCAN": {"on_each_member's_sign": {"agree": 23, "disagree": 0}, "on_each_pair's_order": {"agree": 240, "disagree": 1, "too_close_to_tell": 12}, "mean_difference": -1.18, "mean_absolute_difference_as_percent_of_the_mean_size": 4.3, "mean_absolute_difference_in_changes_between_members_as_percent_of_their_mean_size": 8.4}}}]}